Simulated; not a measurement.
{"formula": "MgNi2O4", "space_group": "Cmcm", "property": "electric field gradients and quadrupole couplings", "method": {"name": "r²SCAN+U (U = 2.4 eV on Ni)", "program": "our DFT code", "known_error": "In our tests on 74 crystals, none a known magnet or with a U, 83 quadrupole couplings lay typically 10% from the measured ones, but small ones can be far off, and in four salts with nearly degenerate d orbitals Fe's Mössbauer splittings were mostly 1.6 to 3 times too large."}, "notes": ["The gradients are for atoms at rest. Vzz is the tensor's principal value of largest size. A coupling is the size of eQVzz/h, for the isotope's tabulated quadrupole moment Q (Stone, IAEA, INDC(NDS)-0833, 2021). A site's number counts its element's sites in the structure's order.", "The gradient at Ni is less sure than the known error says. In our repeats of gradients over 0.3 × 10²¹ V/m² that passed our other checks, our DFT code's and VASP's sizes differed by over a quarter at 17 of 48 sites of Ni and 12 of 44 of Ir, against 4% of all others.", "The gradients are those of the magnetic state, whose order, uneven filling of the orbitals or slight distortion can give a site a gradient or an asymmetry that the structure's symmetry forbids. Where it makes a site's atoms differ, the largest is given. An NQR line leaves out the hyperfine field of that order, which would split it.", "The remaining notes are on the crystal's structure and ground state.", "r²SCAN+U can choose the wrong magnetic order, or give one to a crystal that really has none."], "caution": "Some of these results are doubtful; see the notes after them.", "structure": {"cell": {"a": 2.868, "b": 9.389, "c": 9.281}, "sites": [["Mg", "4c", 0, 0.1077, 0.25], ["Ni", "8f", 0, 0.3651, 0.07], ["O", "4a", 0, 0, 0], ["O", "4c", 0, 0.4563, 0.25], ["O", "8f", 0, 0.2756, 0.6131]], "relaxed_in": "r²SCAN+U (U = 2.4 eV on Ni)", "starting_structure": "a calculated one from the Materials Project"}, "values": {"sites": {"Mg": {"Vzz_1e21_V_per_m2": 2.05, "asymmetry": 0.41, "Vzz_axis": "along c", "isotope": "25Mg", "quadrupole_coupling_size_MHz": 9.86, "highest_NQR_line_MHz": 2.87}, "Ni": {"Vzz_1e21_V_per_m2": -1.51, "asymmetry": 0.2, "isotope": "61Ni", "quadrupole_coupling_size_MHz": 5.91, "highest_NQR_line_MHz": 2.97}, "O1": {"Vzz_1e21_V_per_m2": -13.1, "asymmetry": 0.06, "isotope": "17O", "quadrupole_coupling_size_MHz": 8.12, "highest_NQR_line_MHz": 2.43}, "O2": {"Vzz_1e21_V_per_m2": 10.9, "asymmetry": 0.99, "isotope": "17O", "quadrupole_coupling_size_MHz": 6.74, "highest_NQR_line_MHz": 1.79}, "O3": {"Vzz_1e21_V_per_m2": 3.94, "asymmetry": 0.72, "isotope": "17O", "quadrupole_coupling_size_MHz": 2.44, "highest_NQR_line_MHz": 0.676}}}, "ground_state": {"method": "r²SCAN+U", "program": "our DFT code", "energy_above_hull_meV_per_atom": 83, "magnetic_order": "ferromagnetic"}, "notes_on_the_results": {"notes": ["At Ni, O1, O2 and O3, a coarser mesh of k-points may change the gradient by up to a quarter, or by 0.04 × 10²¹ V/m² where it is small.", "Where the asymmetry is near 1, Vzz's sign and axis say little.", "The remaining notes are on the crystal's structure and ground state.", "Another structure of this formula, one from our own calculations in space group Imma, lies 80 meV per atom below the crystal.", "The electrons with a U may settle in several states, and this is the lowest that a search found in this cell.", "The crystal comes out as a metal with its U, which suits insulators: a U favours moments, and an order of charges or orbitals that would open a gap can be missed."]}, "run_times": {"this_property": ["Our DFT code, r²SCAN+U single point with electric field gradients, 2 runs (14 atoms, spin-polarised): 44 s (768 k-points) and 99 s (1,500 k-points) on 16 vCPUs (AMD EPYC)."]}}